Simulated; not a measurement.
{"formula": "BaSrPd2As4", "space_group": "Amm2", "property": "optical response and colour of a metal", "method": {"name": "r²SCAN", "program": "dft", "known_error": "In our tests on 21 metals, its reflectance near 633 nm missed the measured one by 4 percentage points in the median, but by 19 to 28 in copper, TiN and AuAl₂, and in an earlier test by 38 in VN."}, "notes": ["The spectrum is that of independent particles, without local fields or spin–orbit coupling. The free electrons' damping isn't calculated, but taken as 0.1 eV. The transitions between bands are smeared by 0.1 eV, and their lifetimes, which would smooth peaks and dips, are left out.", "A reflectance is a flat surface's at normal incidence, and the colour is that of its mirror reflection in daylight. They and ε are means over polarisations. The film is free-standing and has that mean ε, and the sunlight is AM1.5G. The sphere is far smaller than the wavelength, and a value for a range is a mean over photon energy. The dip is the lowest clear local minimum from 390 to 750 nm, and its place is only rough.", "The lowest plasmon is taken as the first energy at which ε₁ rises through zero with an ε₂ under 2, or under 5 if that zero is sharp. The strongest peak of energy loss can lie far higher. Over 8 eV ε₁ often grazes zero, so the plasmon can be many eV wide, and another zero could have counted. Its energy hasn't been tested against measurement."], "values": {"unscreened_plasma_energy_of_free_electrons_eV": 4.06, "least_unscreened_plasma_energy_over_polarisations_eV": 2.23, "polarisation_of_plasmon_and_onset": "along a", "lowest_plasmon_eV": 12.13, "interband_onset_eV": null, "reflectance_percent": {"450 nm": 32, "550 nm": 46, "633 nm": 55, "650 nm": 55}, "permittivity_at_633_nm": {"ε1": -3.0, "ε2": 9.4}, "dip_in_reflectance": {"wavelength_nm": 440, "reflectance_percent": 32}, "interband_ε2": {"0.5 eV": 62, "0.75 eV": 37, "1 eV": 23, "1.25 eV": 16, "1.5 eV": 12, "2 eV": 8.9, "3 eV": 7.6, "5 eV": 7.5}, "plasmonic_quality_−ε1/ε2_at_633_nm": 0.32, "colour_CIELAB": {"L*": 74, "a*": 4, "b*": 16, "C*": 16}, "sunlight_absorbed_by_an_opaque_piece_percent": 45, "daylight_through_a_10_nm_film_percent": 48, "width_of_hyperbolic_range_eV": 0.0, "absorption_of_a_small_sphere_in_water_um2_per_um3": {"400 to 700 nm": 25, "700 to 1350 nm": 7.0}, "mean_interband_ε2_from_800_to_2500_nm": 27}, "structure": {"cell": {"a": 4.622, "b": 4.623, "c": 17.142}, "sites": [["Ba", "2a", 0, 0, 0], ["Sr", "2b", 0.5, 0, 0.2124], ["Pd", "2a", 0, 0, 0.7896], ["Pd", "2b", 0.5, 0, 0.4186], ["As", "2a", 0, 0, 0.3548], ["As", "2a", 0, 0, 0.6436], ["As", "2b", 0.5, 0, 0.5705], ["As", "2b", 0.5, 0, 0.8517]], "relaxed_in": "r²SCAN", "starting_structure": "a calculated one from the Open Quantum Materials Database"}, "ground_state": {"method": "r²SCAN", "program": "dft", "energy_above_hull_meV_per_atom": 8, "magnetic_order": "none"}, "notes_on_the_results": {"notes": ["The free electrons' plasma energy is 4.06 eV (5.2 along a, 4.2 along b and 2.2 along c). The plasmon is given for light polarised along a, where the crystal conducts best. That polarisation's ε₁ first rises through zero at 3.18 eV, but with an ε₂ of 7.3 that is too damped to count as a plasmon. The lowest zero that is sharp, or has little loss, is the plasmon at 12.13 eV.", "For light polarised along a, the ε₂ of the transitions between bands is already over 1 at 0.3 eV, the lowest energy that is looked at, so no onset is given. A clear window, in which it stays under 1 just above the plasmon, is looked for only where the plasmon lies under 5 eV.", "At 633 nm, by axis, ε is −12 + 9.4i along a, −3.6 + 6.1i along b and 6.6 + 13i along c. Depending on the polarisation, it reflects 73% along a, 51% along b and 41% along c, a contrast of 32 points.", "Between 0.5 and 5 eV, a small sphere of it in water absorbs with its most prominent peak at 2.38 eV, where its cross-section for each volume is 31 μm² per μm³ and ε is −4.4 + 6.1i for the polarisation that absorbs most. By 5 eV that cross-section has risen further, to 51. The sphere's plasmon needs ε₁ near −3.5 and a small ε₂.", "From 0.68 eV to 3.17 eV, ε₁ is negative for one polarisation and positive for another, and that is the widest of several such stretches. But to count as hyperbolic it has to be larger in size than ε₂ in both, and no such range is 0.05 eV wide. Within that stretch it comes nearest at 1.52 eV, where ε is −19 + 16i along a, −8.0 + 8.8i along b and 7.7 + 12i along c."]}, "run_times": {"this_property": ["r²SCAN single point with independent-particle optics (8 atoms, 336 k-points, 168-point k-mesh for the optics, 131 bands, k·p interpolation between the k-points): 2.1 min on 4 vCPUs (AMD EPYC)."]}}